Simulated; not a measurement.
{"formula": "AgCuBr3", "space_group": "C2/c", "property": "magnetic ground state among collinear orders", "method": {"name": "r²SCAN+U+rVV10 (U = 3 eV on Cu)", "program": "dft", "known_error": "It can choose the wrong order, or give one to a crystal that really has none, and on three antiferromagnets of divalent Cu in our tests, r²SCAN with a U made the strongest coupling 1.3 to 1.9 times the measured one. Its competing phases and elements may have used any of our builds. Put on one zero, their energies agreed within 0.13 meV per atom in nine of ten, but about one magnetic run in fifty ended in another state."}, "caution": "Some of these results are doubtful; see the notes after them.", "values": {"magnetic_order": "none", "kind_of_order_is_decided_in_this_method": true, "net_moment_μB_per_formula_unit": 0.0}, "structure": {"cell": {"a": 12.742, "b": 12.008, "c": 6.776, "beta": 103.27}, "sites": [["Ag", "4e", 0, 0.0868, 0.25], ["Ag", "4e", 0, 0.7375, 0.25], ["Cu", "8f", 0.1768, 0.414, 0.2943], ["Br", "8f", 0.1252, 0.0869, 0.6284], ["Br", "8f", 0.1264, 0.2478, 0.1103], ["Br", "8f", 0.1322, 0.4146, 0.6191]], "relaxed_in": "r²SCAN+U+rVV10 (U = 3 eV on Cu)", "starting_structure": "a calculated one from the Alexandria database"}, "ground_state": {"method": "r²SCAN+U+rVV10", "program": "dft", "energy_above_hull_meV_per_atom": 50}, "notes_on_the_results": {"notes": ["No lower state came from starting with parallel or opposed spins.", "The crystal comes out as a metal with its U, which suits insulators: a U favours moments, and an order of charges or orbitals that would open a gap can be missed."]}}